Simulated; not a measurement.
{"subject": "3C-SiC with Zn on 3.12% of the Si sites (1.5×10²¹ cm⁻³)", "series": ["Dopants on 3.12% of the Si sites of 3C-SiC (1.5×10²¹ cm⁻³)", "Zn on Si in 3C-SiC"], "host": {"name": "3C-SiC", "space_group": "F-43m", "conventional_vectors_ang": {"a": [4.357, 0.0, 0.0], "b": [0.0, 0.0, 4.357], "c": [0.0, -4.357, 0.0]}, "about": "Its lattice was relaxed beforehand in our DFT code, with r²SCAN.", "conduction_edge_at": "X", "valence_edge_at": "Γ"}, "cell": {"about": "One neutral dopant in a periodic cell with the undoped lattice, so the dopants form an ordered array, all of them substitutional, with no pairs, clusters or compensating defects. It doesn't show whether so much can be dissolved, or how much of it would be active in a real sample. In particular, one neutral dopant can't form a negative DX centre by taking another's electron.", "formula": "Si31C32Zn", "nearest_dopants_apart_ang": 8.7, "vectors_ang": [[8.713, 0.0, 0.0], [0.0, 8.713, 0.0], [0.0, 0.0, 8.713]]}, "structure": {"method": "r²SCAN in VASP 6.6.1 (our patched build), on a k-mesh of 3×3×3, through Γ, with our own optimiser. PBEsol first relaxed 6 starts with no symmetry in a cell of 64 atoms: the dopant on its site, with its neighbours moved out or in, with a bond broken in either of two ways, and shaken. r²SCAN then relaxed the lowest few there, each with the symmetry that it nearly had, and the best once more with no symmetry and a bond stretched. A form with less symmetry is taken only if it's lower by about 0.03 eV. In r²SCAN, a dopant whose valence differs from the replaced atom's began with a moment, and unless one is given lost it, or was lower without it. A hybrid's own relaxation, which wasn't run, might trap a carrier that this leaves free.", "site": "Si site, beside 4 C", "point_group": "-43m", "keeps_the_site's_symmetry": true, "dopant's_move_ang": 0.0, "bonds_ang": ["C 2.039", "C 2.039", "C 2.039", "C 2.039"], "moment_bohr_magnetons": 2.0, "the_replaced_atom's_bonds_ang": ["C 1.887", "C 1.887", "C 1.887", "C 1.887"], "atoms_near_the_dopant_ang": ["Zn 0.000 0.000 0.000", "C 1.177 -1.177 -1.177", "C 1.177 1.177 1.177", "C -1.177 -1.177 1.177", "C -1.177 1.177 -1.177", "Si -0.002 2.184 2.184", "Si 0.002 2.184 -2.184", "Si 0.002 -2.184 2.184", "Si -0.002 -2.184 -2.184", "Si 2.184 -0.002 2.184", "Si 2.184 0.002 -2.184", "Si 2.184 2.184 -0.002", "Si 2.184 -2.184 0.002", "Si -2.184 0.002 2.184", "Si -2.184 -0.002 -2.184", "Si -2.184 2.184 0.002", "Si -2.184 -2.184 -0.002", "C 1.090 -1.090 3.270", "C 1.090 1.090 -3.270", "C 1.090 3.270 -1.090", "C 1.090 -3.270 1.090", "C 3.270 -1.090 1.090", "C 3.270 1.090 -1.090", "C -3.270 -1.090 -1.090", "C -3.270 1.090 1.090", "C -1.090 -1.090 -3.270", "C -1.090 1.090 3.270", "C -1.090 3.270 1.090", "C -1.090 -3.270 -1.090"]}, "lattice_strain": {"method": "r²SCAN in VASP 6.6.1 (our patched build): the doped cell's stress, less the undoped cell's and corrected for the plane waves' cutoff and the forces left on its atoms, over the host's stiffness. This is the strain that would free the cell, to first order, averaged over the dopant's orientations. It includes the free carriers' own effect. The bands below are at the undoped lattice, and the gap's further change is the undoped host's under this strain, in r²SCAN.", "known_error": "Against measured lattices, for 17 dopants in Si, Ge, diamond, GaAs, GaSb and two oxides, the median error in the strain over the dopants' density was 0.25 Å³, or 9%, with every sign right, which passed our check. In those oxides, Nb's in SrTiO₃ was 1% too large, and Sn's in In₂O₃ 37% too small. It has no layered host.", "mean_linear_strain_percent": 0.235, "linear_strain_over_the_dopants'_density_ang3": 1.55, "gap's_further_change_eV": 0.005}, "bands": {"method": "Each method is a self-consistent run in VASP 6.6.1 (our patched build) on the structure above, with a Gaussian smearing of 0.08 eV and no spin–orbit coupling. Our own script unfolds its orbitals by projecting them on the host's Bloch states. A doped cell's band edge is where most of the weight of the host's edge state has gone, so the dopant's own states may lie in the gap beyond it. Where the dopant splits degenerate states, an edge or valley is the mean of those that fold onto one k-point of the cell. Changes are from the same cell with no dopant, and an edge's own shift is against the mean potential at the cores of the host's atoms beyond the dopant's neighbours. A share on an atom is that of the weight within all the atoms' spheres. Carriers count as free where over half of their orbital (or 35%, if that gives a whole number of them) lies on the host's few states nearest the edge, or nearly all on its nearest dozen, and the edge itself holds some. Two filled orbitals that share one such state evenly count as one. The plane waves reach 430 eV, with the PAW files C_GW, Si_GW and Zn_GW. Levels are from the doped cell's valence edge, and their ranges are over the k-points that were run. The dopant's own are the states with over a quarter of their weight on it, within the energies that were looked at. For these levels, an edge that isn't well defined is taken as the undoped cell's, aligned by the potential at the cores, or, in a cell with no free carriers or partly filled band, as its lowest empty level, if that is higher.", "known_error": "Which of a dopant's carriers are bound, and its own levels, weren't checked against measurements, and one dopant in a cell can't be a mixture of charge states. Mo on 6.25% of In₂O₃'s In sites has no free electrons here in HSE06, though measured Mo-doped films have 2 to 5×10²⁰ cm⁻³. In our tests on F in ZnO and Al in Si, a cutoff of 620 eV with finer grids moved the meta-GGAs' change of gap, Fermi level and mass by at most 1%. For Al in 54 atoms of Si, a finer k-mesh moved HSE06's by 3%, 1% and under 1%. The array's shape matters. For 147 dopants in two shapes of cell, scaled to one concentration, r²SCAN's change of gap differed by a median of 0.012 eV (28% of it), and for one in ten by over 0.04 eV, or more than its own size.", "HSE06, a screened hybrid": {"k_mesh": "2×2×2, shifted off Γ", "spin": "It was started with a moment, and the array's moments are all parallel. An edge's level is the two spins' mean.", "outcome": "The dopant mixes so strongly with the host's valence band that its holes are neither clearly free nor clearly bound, so they are given no number, Fermi level or mass.", "moment_bohr_magnetons": {"cell": 2.0, "in_the_dopant's_sphere": 0.17, "in_its_neighbours'": 0.69}, "undoped_gap_eV": 2.223, "conduction_edge": {"shift_eV": 0.15, "weight_kept_percent": 96, "on_the_dopant_percent": 2.2, "minority_spin_over_majority_eV": 0.012}, "valence_edge": {"note": "It isn't well defined, since the dopant spreads its weight over levels that lie well apart.", "split_in_the_minority_spin_between": [{"shift_eV": -0.241, "weight_percent": 65}, {"shift_eV": 0.945, "weight_percent": 32}]}, "gap_between_the_cell's_filled_and_empty_bands_at_the_k_points_run_eV": -0.228, "impurity_bands_in_the_gap": [{"spin": "minority", "range_at_its_few_k_points_eV": [0.22, 0.94], "on_the_dopant_percent": 19, "on_its_neighbours_percent": 44, "can_hold_electrons": 1}, {"spin": "minority", "range_at_its_few_k_points_eV": [0.72, 0.94], "on_the_dopant_percent": 16, "on_its_neighbours_percent": 40, "can_hold_electrons": 2}], "energies_looked_at_eV": [-1.1, 5.9], "notes": ["The cell's own gap is negative, as its filled and empty bands overlap.", "Its k-mesh is too coarse to give a wide band's mean level or filling, and may part one such band into several entries."]}, "r²SCAN, a meta-GGA": {"k_mesh": "6×6×6, shifted off Γ", "spin": "It was started with a moment, and the array's moments are all parallel. An edge's level is the two spins' mean.", "outcome": "The dopant mixes so strongly with the host's valence band that its holes are neither clearly free nor clearly bound, so they are given no number, Fermi level or mass.", "moment_bohr_magnetons": {"cell": 2.0, "in_the_dopant's_sphere": 0.17, "in_its_neighbours'": 0.64}, "undoped_gap_eV": 1.72, "conduction_edge": {"shift_eV": 0.156, "weight_kept_percent": 96, "on_the_dopant_percent": 2.5, "minority_spin_over_majority_eV": 0.017}, "valence_edge": {"note": "It isn't well defined, since the dopant spreads its weight over levels that lie well apart.", "split_in_the_minority_spin_between": [{"shift_eV": -0.262, "weight_percent": 57}, {"shift_eV": 0.596, "weight_percent": 40}]}, "impurity_bands_in_the_gap": [{"spin": "minority", "mean_eV": 0.12, "range_eV": [-0.09, 0.6], "filled_percent": 92, "on_the_dopant_percent": 18, "on_its_neighbours_percent": 41, "can_hold_electrons": 1}, {"spin": "minority", "mean_eV": 0.48, "range_eV": [0.37, 0.6], "filled_percent": 4, "on_the_dopant_percent": 16, "on_its_neighbours_percent": 37, "can_hold_electrons": 2}], "energies_looked_at_eV": [-1.0, 5.4]}, "TASK, a meta-GGA made for band gaps": {"k_mesh": "6×6×6, shifted off Γ", "spin": "It was started with a moment, and the array's moments are all parallel. An edge's level is the two spins' mean.", "outcome": "The dopant mixes so strongly with the host's valence band that its holes are neither clearly free nor clearly bound, so they are given no number, Fermi level or mass.", "moment_bohr_magnetons": {"cell": 2.0, "in_the_dopant's_sphere": 0.18, "in_its_neighbours'": 0.68}, "undoped_gap_eV": 1.99, "conduction_edge": {"shift_eV": 0.165, "weight_kept_percent": 96, "on_the_dopant_percent": 2.6, "minority_spin_over_majority_eV": 0.01}, "valence_edge": {"note": "It isn't well defined, since the dopant spreads its weight over levels that lie well apart.", "split_in_the_minority_spin_between": [{"shift_eV": -0.277, "weight_percent": 54}, {"shift_eV": 0.607, "weight_percent": 42}]}, "gap_between_the_cell's_filled_and_empty_bands_at_the_k_points_run_eV": -0.241, "impurity_bands_in_the_gap": [{"spin": "minority", "mean_eV": 0.11, "range_eV": [-0.11, 0.61], "filled_percent": 92, "on_the_dopant_percent": 18, "on_its_neighbours_percent": 41, "can_hold_electrons": 1}, {"spin": "minority", "mean_eV": 0.48, "range_eV": [0.37, 0.61], "filled_percent": 4, "on_the_dopant_percent": 15, "on_its_neighbours_percent": 37, "can_hold_electrons": 2}], "energies_looked_at_eV": [-0.8, 5.7], "notes": ["The cell's own gap is negative, as its filled and empty bands overlap."]}, "LAK, a meta-GGA made for gaps and bonding": {"k_mesh": "6×6×6, shifted off Γ", "spin": "It was started with a moment, and the array's moments are all parallel. An edge's level is the two spins' mean.", "outcome": "The dopant mixes so strongly with the host's valence band that its holes are neither clearly free nor clearly bound, so they are given no number, Fermi level or mass.", "moment_bohr_magnetons": {"cell": 2.0, "in_the_dopant's_sphere": 0.18, "in_its_neighbours'": 0.66}, "undoped_gap_eV": 2.134, "conduction_edge": {"shift_eV": 0.146, "weight_kept_percent": 97, "on_the_dopant_percent": 2.3, "minority_spin_over_majority_eV": 0.002}, "valence_edge": {"note": "It isn't well defined, since the dopant spreads its weight over levels that lie well apart.", "split_in_the_minority_spin_between": [{"shift_eV": -0.252, "weight_percent": 59}, {"shift_eV": 0.655, "weight_percent": 38}]}, "impurity_bands_in_the_gap": [{"spin": "majority", "mean_eV": 0.08, "range_eV": [-0.06, 0.2], "filled_percent": 100, "on_the_dopant_percent": 11, "on_its_neighbours_percent": 29, "can_hold_electrons": 1}, {"spin": "minority", "mean_eV": 0.2, "range_eV": [0.0, 0.66], "filled_percent": 92, "on_the_dopant_percent": 19, "on_its_neighbours_percent": 42, "can_hold_electrons": 1}, {"spin": "minority", "mean_eV": 0.54, "range_eV": [0.44, 0.66], "filled_percent": 4, "on_the_dopant_percent": 17, "on_its_neighbours_percent": 38, "can_hold_electrons": 2}], "energies_looked_at_eV": [-0.8, 5.8]}}, "run_times": ["PBEsol relaxation of a doped cell in VASP, 6 runs (64 atoms): 176 to 322 s each on 8 vCPUs (AMD EPYC, Intel Xeon).", "r²SCAN relaxation of a doped cell in VASP (64 atoms): 402 s on 16 vCPUs (Intel Xeon).", "r²SCAN relaxation of a doped cell in VASP (64 atoms): 1,843 s on 32 vCPUs (AMD EPYC).", "r²SCAN stress of the doped cell in VASP (64 atoms): 867 s on 16 vCPUs (AMD EPYC).", "r²SCAN stress of the undoped cell in VASP (64 atoms): 583 s on 8 vCPUs (AMD EPYC).", "r²SCAN bands of the doped cell in VASP (64 atoms): 586 s on 32 vCPUs (AMD EPYC).", "r²SCAN bands of the undoped cell in VASP (64 atoms): 266 s on 32 vCPUs (Intel Xeon).", "TASK bands of the doped cell in VASP (64 atoms): 861 s on 32 vCPUs (AMD EPYC).", "TASK bands of the undoped cell in VASP (64 atoms): 236 s on 32 vCPUs (AMD EPYC).", "LAK bands of the doped cell in VASP (64 atoms): 490 s on 32 vCPUs (AMD EPYC).", "LAK bands of the undoped cell in VASP (64 atoms): 182 s on 32 vCPUs (AMD EPYC).", "HSE06 bands of the doped cell in VASP (64 atoms): 1,457 s on 32 vCPUs (Intel Xeon).", "HSE06 bands of the undoped cell in VASP (64 atoms): 884 s on 32 vCPUs (AMD EPYC)."]}